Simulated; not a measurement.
{"series": "Responses to fields and strains: ZrO2 with n Ba on cation sites and n Mo on cation sites, in a cell of 32 formula units, stress-free", "what_changes": "the number n", "about": "These values are gathered from the members' own records, and the series may have further members that aren't given here. A pair of members is compared in the methods that have both. The methods disagree on it if two put it in opposite orders, each by more than any stated margin, and it's otherwise too close to tell if one is within that margin. Signs are counted likewise. A percentage is null where the mean size is within the margin. Agreement between methods doesn't show that they're right.", "quantities": [{"quantity": "the polar phase's mean static permittivity", "methods_and_checks": ["DFT, for one domain at 0 K, from structures that the learned potential PET-MAD proposed. Each functional has its own relaxations. Against measurements, the static permittivity of stress-free cells in r²SCAN+rVV10 had errors of −31 to +145% (8 values) in HfO2 and its alloys and −11 to +27% (6 values) in ZrO2 and its alloys."], "members": [{"member": "n = 0 (Zr32O64)", "r²SCAN+rVV10": 25.0, "r²SCAN": 25.8, "PBEsol": 26.4, "LDA": 24.5, "HSE06": 24.8}, {"member": "n = 1 (Zr30BaMoO64)", "r²SCAN+rVV10": 28.5, "r²SCAN": 30.4, "PBEsol": 29.8, "LDA": 27.2, "HSE06": 29.2}, {"member": "n = 2 (Zr28Ba2Mo2O64)", "note": "No value in r²SCAN+rVV10. It relaxed to a structure nearer to the tetragonal phase."}], "agreement": {"margin": 0.3, "all methods": {"on_each_member's_sign": {"agree": 2, "disagree": 0}, "on_each_pair's_order": {"agree": 1, "disagree": 0}}, "r²SCAN against r²SCAN+rVV10": {"on_each_member's_sign": {"agree": 2, "disagree": 0}, "on_each_pair's_order": {"agree": 1, "disagree": 0}, "mean_difference": 1.35, "mean_absolute_difference_as_percent_of_the_mean_size": 5.0, "mean_absolute_difference_in_changes_between_members_as_percent_of_their_mean_size": 31.4}, "PBEsol against r²SCAN+rVV10": {"on_each_member's_sign": {"agree": 2, "disagree": 0}, "on_each_pair's_order": {"agree": 1, "disagree": 0}, "mean_difference": 1.35, "mean_absolute_difference_as_percent_of_the_mean_size": 5.0, "mean_absolute_difference_in_changes_between_members_as_percent_of_their_mean_size": 2.9}, "LDA against r²SCAN+rVV10": {"on_each_member's_sign": {"agree": 2, "disagree": 0}, "on_each_pair's_order": {"agree": 1, "disagree": 0}, "mean_difference": -0.9, "mean_absolute_difference_as_percent_of_the_mean_size": 3.4, "mean_absolute_difference_in_changes_between_members_as_percent_of_their_mean_size": 22.9}, "HSE06 against r²SCAN+rVV10": {"on_each_member's_sign": {"agree": 2, "disagree": 0}, "on_each_pair's_order": {"agree": 1, "disagree": 0}, "mean_difference": 0.25, "mean_absolute_difference_as_percent_of_the_mean_size": 1.7, "mean_absolute_difference_in_changes_between_members_as_percent_of_their_mean_size": 25.7}}}, {"quantity": "the polar phase's e33, in C/m²", "methods_and_checks": ["DFT, for one domain at 0 K, from structures that the learned potential PET-MAD proposed. Each functional has its own relaxations. Signs are for an axis along the polarisation, as counted from the fluorite structure. This quantity wasn't checked against measurements in HfO2 or ZrO2."], "members": [{"member": "n = 0 (Zr32O64)", "r²SCAN+rVV10": -1.66, "r²SCAN": -1.48, "PBEsol": -1.56, "LDA": -1.78, "HSE06": -1.41}, {"member": "n = 1 (Zr30BaMoO64)", "r²SCAN+rVV10": -2.23, "r²SCAN": -2.28, "PBEsol": -2.0, "LDA": -2.16, "HSE06": -1.86}, {"member": "n = 2 (Zr28Ba2Mo2O64)", "note": "No value in r²SCAN+rVV10. It relaxed to a structure nearer to the tetragonal phase."}], "agreement": {"margin": 0.015, "all methods": {"on_each_member's_sign": {"agree": 2, "disagree": 0}, "on_each_pair's_order": {"agree": 1, "disagree": 0}}, "r²SCAN against r²SCAN+rVV10": {"on_each_member's_sign": {"agree": 2, "disagree": 0}, "on_each_pair's_order": {"agree": 1, "disagree": 0}, "mean_difference": 0.065, "mean_absolute_difference_as_percent_of_the_mean_size": 5.9, "mean_absolute_difference_in_changes_between_members_as_percent_of_their_mean_size": 40.4}, "PBEsol against r²SCAN+rVV10": {"on_each_member's_sign": {"agree": 2, "disagree": 0}, "on_each_pair's_order": {"agree": 1, "disagree": 0}, "mean_difference": 0.165, "mean_absolute_difference_as_percent_of_the_mean_size": 8.5, "mean_absolute_difference_in_changes_between_members_as_percent_of_their_mean_size": 22.8}, "LDA against r²SCAN+rVV10": {"on_each_member's_sign": {"agree": 2, "disagree": 0}, "on_each_pair's_order": {"agree": 1, "disagree": 0}, "mean_difference": -0.025, "mean_absolute_difference_as_percent_of_the_mean_size": 4.9, "mean_absolute_difference_in_changes_between_members_as_percent_of_their_mean_size": 33.3}, "HSE06 against r²SCAN+rVV10": {"on_each_member's_sign": {"agree": 2, "disagree": 0}, "on_each_pair's_order": {"agree": 1, "disagree": 0}, "mean_difference": 0.31, "mean_absolute_difference_as_percent_of_the_mean_size": 15.9, "mean_absolute_difference_in_changes_between_members_as_percent_of_their_mean_size": 21.1}}}, {"quantity": "the polar phase's d33 with its plane clamped, in pm/V", "methods_and_checks": ["DFT, for one domain at 0 K, from structures that the learned potential PET-MAD proposed. Each functional has its own relaxations. Signs are for an axis along the polarisation, as counted from the fluorite structure. This quantity wasn't checked against measurements in HfO2 or ZrO2."], "members": [{"member": "n = 0 (Zr32O64)", "r²SCAN+rVV10": -4.43, "r²SCAN": -3.9, "PBEsol": -4.29, "LDA": -4.76, "HSE06": -3.56}, {"member": "n = 1 (Zr30BaMoO64)", "note": "Its own record lists a doubt. The polar phase's softest strain has a modulus of 76 GPa in r²SCAN+rVV10, 54 GPa in r²SCAN, 72 GPa in PBEsol, 80 GPa in LDA and 49 GPa in HSE06, so the constants d that involve it are uncertain.", "r²SCAN+rVV10": -6.8, "r²SCAN": -7.01, "PBEsol": -6.19, "LDA": -6.64, "HSE06": -5.36}, {"member": "n = 2 (Zr28Ba2Mo2O64)", "note": "No value in r²SCAN+rVV10. It relaxed to a structure nearer to the tetragonal phase."}], "agreement": {"margin": 0.05, "all methods": {"on_each_member's_sign": {"agree": 2, "disagree": 0}, "on_each_pair's_order": {"agree": 1, "disagree": 0}}, "r²SCAN against r²SCAN+rVV10": {"on_each_member's_sign": {"agree": 2, "disagree": 0}, "on_each_pair's_order": {"agree": 1, "disagree": 0}, "mean_difference": 0.16, "mean_absolute_difference_as_percent_of_the_mean_size": 6.6, "mean_absolute_difference_in_changes_between_members_as_percent_of_their_mean_size": 31.2}, "PBEsol against r²SCAN+rVV10": {"on_each_member's_sign": {"agree": 2, "disagree": 0}, "on_each_pair's_order": {"agree": 1, "disagree": 0}, "mean_difference": 0.375, "mean_absolute_difference_as_percent_of_the_mean_size": 6.7, "mean_absolute_difference_in_changes_between_members_as_percent_of_their_mean_size": 19.8}, "LDA against r²SCAN+rVV10": {"on_each_member's_sign": {"agree": 2, "disagree": 0}, "on_each_pair's_order": {"agree": 1, "disagree": 0}, "mean_difference": -0.085, "mean_absolute_difference_as_percent_of_the_mean_size": 4.4, "mean_absolute_difference_in_changes_between_members_as_percent_of_their_mean_size": 20.7}, "HSE06 against r²SCAN+rVV10": {"on_each_member's_sign": {"agree": 2, "disagree": 0}, "on_each_pair's_order": {"agree": 1, "disagree": 0}, "mean_difference": 1.15, "mean_absolute_difference_as_percent_of_the_mean_size": 20.6, "mean_absolute_difference_in_changes_between_members_as_percent_of_their_mean_size": 24.1}}}, {"quantity": "the tetragonal phase's mean static permittivity", "methods_and_checks": ["DFT, for one domain at 0 K, from structures that the learned potential PET-MAD proposed. Each functional has its own relaxations. Against measurements, the static permittivity of stress-free cells in r²SCAN+rVV10 had errors of −31 to +145% (8 values) in HfO2 and its alloys and −11 to +27% (6 values) in ZrO2 and its alloys."], "members": [{"member": "n = 0 (Zr32O64)", "r²SCAN+rVV10": 48.7, "r²SCAN": 56.8, "PBEsol": 51.5, "LDA": 40.2, "HSE06": 52.3}, {"member": "n = 1 (Zr30BaMoO64)", "r²SCAN+rVV10": 42.4, "r²SCAN": 47.2, "PBEsol": 45.4, "LDA": 38.7, "HSE06": 45.6}, {"member": "n = 2 (Zr28Ba2Mo2O64)", "note": "In r²SCAN+rVV10, r²SCAN, PBEsol and HSE06 the tetragonal cell has distorted with the cell's own period, and only 61 to 75% of the Hf and Zr that could have eight bonds keep them. That can halve its permittivity.", "r²SCAN+rVV10": 41.7, "r²SCAN": 41.6, "PBEsol": 47.3, "LDA": 42.9, "HSE06": 38.8}], "agreement": {"margin": 0.4, "all methods": {"on_each_member's_sign": {"agree": 3, "disagree": 0}, "on_each_pair's_order": {"agree": 1, "disagree": 2}}, "r²SCAN against r²SCAN+rVV10": {"on_each_member's_sign": {"agree": 3, "disagree": 0}, "on_each_pair's_order": {"agree": 3, "disagree": 0}, "mean_difference": 4.27, "mean_absolute_difference_as_percent_of_the_mean_size": 9.8, "mean_absolute_difference_in_changes_between_members_as_percent_of_their_mean_size": 117.1}, "PBEsol against r²SCAN+rVV10": {"on_each_member's_sign": {"agree": 3, "disagree": 0}, "on_each_pair's_order": {"agree": 2, "disagree": 1}, "mean_difference": 3.8, "mean_absolute_difference_as_percent_of_the_mean_size": 8.6, "mean_absolute_difference_in_changes_between_members_as_percent_of_their_mean_size": 40.0}, "LDA against r²SCAN+rVV10": {"on_each_member's_sign": {"agree": 3, "disagree": 0}, "on_each_pair's_order": {"agree": 1, "disagree": 2}, "mean_difference": -3.67, "mean_absolute_difference_as_percent_of_the_mean_size": 10.1, "mean_absolute_difference_in_changes_between_members_as_percent_of_their_mean_size": 138.6}, "HSE06 against r²SCAN+rVV10": {"on_each_member's_sign": {"agree": 3, "disagree": 0}, "on_each_pair's_order": {"agree": 3, "disagree": 0}, "mean_difference": 1.3, "mean_absolute_difference_as_percent_of_the_mean_size": 7.3, "mean_absolute_difference_in_changes_between_members_as_percent_of_their_mean_size": 92.9}}}, {"quantity": "the monoclinic phase's mean static permittivity", "methods_and_checks": ["DFT, for one domain at 0 K, from structures that the learned potential PET-MAD proposed. Each functional has its own relaxations. Against measurements, the static permittivity of stress-free cells in r²SCAN+rVV10 had errors of −31 to +145% (8 values) in HfO2 and its alloys and −11 to +27% (6 values) in ZrO2 and its alloys."], "members": [{"member": "n = 0 (Zr32O64)", "r²SCAN+rVV10": 19.8, "r²SCAN": 20.1, "PBEsol": 20.6, "LDA": 19.5, "HSE06": 19.2}, {"member": "n = 1 (Zr30BaMoO64)", "r²SCAN+rVV10": 21.5, "r²SCAN": 22.1, "PBEsol": 22.5, "LDA": 21.1, "HSE06": 22.3}, {"member": "n = 2 (Zr28Ba2Mo2O64)", "note": "In r²SCAN+rVV10, r²SCAN and HSE06 the monoclinic cell lies 25 to 30% of the way from the pure phase to the tetragonal phase, so its permittivity can be far from an undistorted one's.", "r²SCAN+rVV10": 24.6, "r²SCAN": 24.9, "PBEsol": 25.7, "LDA": 24.9, "HSE06": 24.0}], "agreement": {"margin": 0.2, "all methods": {"on_each_member's_sign": {"agree": 3, "disagree": 0}, "on_each_pair's_order": {"agree": 3, "disagree": 0}}, "r²SCAN against r²SCAN+rVV10": {"on_each_member's_sign": {"agree": 3, "disagree": 0}, "on_each_pair's_order": {"agree": 3, "disagree": 0}, "mean_difference": 0.4, "mean_absolute_difference_as_percent_of_the_mean_size": 1.8, "mean_absolute_difference_in_changes_between_members_as_percent_of_their_mean_size": 6.3}, "PBEsol against r²SCAN+rVV10": {"on_each_member's_sign": {"agree": 3, "disagree": 0}, "on_each_pair's_order": {"agree": 3, "disagree": 0}, "mean_difference": 0.967, "mean_absolute_difference_as_percent_of_the_mean_size": 4.4, "mean_absolute_difference_in_changes_between_members_as_percent_of_their_mean_size": 6.2}, "LDA against r²SCAN+rVV10": {"on_each_member's_sign": {"agree": 3, "disagree": 0}, "on_each_pair's_order": {"agree": 3, "disagree": 0}, "mean_difference": -0.133, "mean_absolute_difference_as_percent_of_the_mean_size": 1.5, "mean_absolute_difference_in_changes_between_members_as_percent_of_their_mean_size": 14.6}, "HSE06 against r²SCAN+rVV10": {"on_each_member's_sign": {"agree": 3, "disagree": 0}, "on_each_pair's_order": {"agree": 3, "disagree": 0}, "mean_difference": -0.133, "mean_absolute_difference_as_percent_of_the_mean_size": 3.0, "mean_absolute_difference_in_changes_between_members_as_percent_of_their_mean_size": 29.2}}}]}